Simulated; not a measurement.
{"formula": "BaWO4", "space_group": "I4_1/a", "property": "Seebeck coefficient against doping and temperature", "of": {"carriers": "holes"}, "method": {"name": "Boltzmann equation at a constant relaxation time, on HSE06's bands with spin–orbit coupling, as our own script fitted them to its levels and r²SCAN's", "program": "The DFT code and BoltzTraP2 26.3.1", "known_error": "In our only tests with gaps over 1 eV in r²SCAN, on three oxides and TiCoSb, whose gaps reach 2.2 eV, it fell short of all 14 measured coefficients, typically by a third."}, "notes": ["BoltzTraP2 interpolated the bands from 186 k-points that symmetry leaves distinct, and misses further points near the edges by about 1 meV.", "Each mass is that of one parabolic band with as many holes and the same conductivity or Seebeck coefficient.", "The values without an axis are for grains of all orientations side by side.", "While one sign of carrier conducts, the coefficient depends on how the relaxation time changes with energy, and not on its length. The second set of values has scattering in proportion to the density of states, which in doped crystals missed measurements by more, nearly always falling short, and sometimes had the wrong sign.", "Doping only moves the Fermi level in the static crystal's bands, which is crude at 10²¹ per cm³. Phonon drag and polarons are left out, and whether the crystal can be so doped or so heated isn't calculated.", "The remaining notes are on the crystal's structure and ground state.", "In a wide-gap oxide of Ti, V, Nb, Ta, Mo or W, the gap in r²SCAN is typically 0 to 15% below the measured edge of absorption, by our tests."], "caution": "Some of these results are doubtful; see the notes after them.", "values": {"net_doping_per_cm3": [1e+18, 1e+19, 1e+20, 1e+21], "seebeck_coefficient_microvolt_per_K": {"300 K": [730, 533, 340, 173], "600 K": [826, 627, 430, 235], "900 K": [864, 666, 468, 270]}, "seebeck_coefficient_with_scattering_by_density_of_states_microvolt_per_K": {"300 K": [608, 410, 219, 75], "600 K": [741, 543, 346, 163], "900 K": [807, 609, 411, 219]}, "seebeck_coefficient_by_axis_microvolt_per_K": {"a": {"300 K": [730, 532, 340, 175], "600 K": [825, 626, 428, 234], "900 K": [861, 662, 464, 266]}, "c": {"300 K": [734, 536, 342, 166], "600 K": [830, 631, 434, 240], "900 K": [879, 681, 483, 287]}}, "conductivity_over_relaxation_time_1e18_per_ohm_m_s": {"300 K": [0.0062, 0.062, 0.6, 5.4], "600 K": [0.0041, 0.041, 0.41, 3.8], "900 K": [0.003, 0.03, 0.3, 2.9]}, "conductivity_over_relaxation_time_by_axis_1e18_per_ohm_m_s": {"a": {"300 K": [0.0075, 0.075, 0.73, 6.5], "600 K": [0.005, 0.05, 0.49, 4.6], "900 K": [0.0036, 0.036, 0.36, 3.4]}, "c": {"300 K": [0.0035, 0.035, 0.35, 3.2], "600 K": [0.0024, 0.024, 0.24, 2.2], "900 K": [0.0018, 0.018, 0.18, 1.7]}}, "fermi_level_below_the_valence_band_top_eV": {"300 K": [-0.15, -0.09, -0.02, 0.05], "600 K": [-0.37, -0.25, -0.13, -0.01], "900 K": [-0.62, -0.44, -0.26, -0.08]}, "conductivity_mass_in_electron_masses": {"300 K": [4.6, 4.6, 4.7, 5.2], "600 K": [6.9, 6.9, 6.9, 7.4], "900 K": [9.3, 9.3, 9.4, 9.8]}, "seebeck_mass_in_electron_masses": {"300 K": [6.3, 6.3, 6.5, 7.6], "600 K": [6.5, 6.6, 6.6, 6.5], "900 K": [5.9, 5.9, 5.9, 5.8]}, "highest_power_factor_over_relaxation_time_1e10_W_per_m_K2_s": {"300 K": 16, "600 K": 21, "900 K": 21}, "doping_at_that_power_factor_per_cm3": {"300 K": 1e+21, "600 K": 1e+21, "900 K": 1e+21}, "seebeck_coefficient_at_that_power_factor_microvolt_per_K": {"300 K": 173, "600 K": 235, "900 K": 270}, "gap_of_these_bands_eV": 6.29}, "structure": {"origin_choice": 2, "cell": {"a": 5.644, "c": 12.683}, "sites": [["Ba", "4a", 0, 0.25, 0.125], ["W", "4b", 0, 0.25, 0.625], ["O", "16f", 0.125, 0.0197, 0.7036]], "relaxed_in": "r²SCAN", "starting_structure": "a calculated one from the Materials Project"}, "ground_state": {"method": "r²SCAN", "program": "dft", "energy_above_hull_meV_per_atom": 0, "magnetic_order": "none"}, "notes_on_the_results": {"notes": ["The bands are r²SCAN's, corrected by a fit to HSE06's own levels at 40 k-points. Near the edges the fit misses a point that is left out of it by about 2 meV, on average.", "The bands have a gap of 6.29 eV, against a gap of 5.20 eV in r²SCAN with spin–orbit coupling.", "Within 0.3 eV of their top, the valence bands have maxima at Γ (one valley), at Γ (one valley, 0.06 eV lower), at a point near k = (0.14, 0, 1) (2 valleys, 0.21 eV lower), at a point near k = (0.13, 0.13, 1) (2 valleys, 0.23 eV lower) and further off at other points. Here k is in the reciprocal axes of the conventional cell. Valleys with a barrier of under 15 meV between them count as one.", "The highest power factor is sought among the dopings of 10¹⁷ to 10²¹ per cm³ that give the coefficient the carriers' own sign, and leave the Fermi level within 0.5 eV of the gap. At 300, 600 and 900 K it is still rising at one of those limits.", "The remaining notes are on the crystal's structure and ground state.", "The crystal's relaxation began in space group C2/c with 12 atoms in the primitive cell, and ended within 0.03 Å of the higher symmetry of space group I4_1/a."]}, "run_times": {"this_property": ["r²SCAN+SOC single point with band energies, 5 runs (12 atoms, 45 k-points): from 11 s (bands at 4 k-points) to 98 s (bands at 80 k-points) on 16 vCPUs (AMD EPYC), summing to 4.5 min.", "Gaussian-process model of a hybrid's correction to the bands, 3 runs: 1 to 2 s each on 4 vCPUs (AMD EPYC), summing to 5 s.", "HSE06+SOC single point with band energies, 2 runs (12 atoms, 3×3×3 k-mesh, light settings): 8.5 min (bands at 12 k-points) and 9.3 min (bands at 18 k-points) on 16 vCPUs (AMD EPYC).", "BoltzTraP2, band interpolation and Boltzmann transport (12 atoms, 15 bands, 186 irreducible k-points): 5 s on 4 vCPUs (AMD EPYC).", "BoltzTraP2, band interpolation and search for valleys (12 atoms, 15 bands, 186 irreducible k-points): 3 s on 4 vCPUs (AMD EPYC).", "Together these used 5.9 vCPU-hours."]}}